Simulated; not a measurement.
{"formula": "C3H5N9", "space_group": "P-1", "property": "phonon spectrum", "method": {"name": "harmonic phonons by finite displacements in r²SCAN+rVV10", "program": "The DFT code for the forces and phonopy 4.13 for the interpolation, with our own scripts for the force constants and sums", "known_error": "In our tests of r²SCAN on insulators without moments, the highest optical frequency at Γ, without any longitudinal shift, was typically 1.3% from the measured one (91 crystals) and the entropy at 298 K 1.2% (62), with nine in ten within about 6 and 4%, but one soft polar mode was 30% too low."}, "notes": ["The force constants are from frozen waves at 8 distinct wavevectors, on a superlattice that is at least 9 Å across.", "The LO–TO splitting is from Born charges and ε∞ found by perturbation theory with r²SCAN.", "The optical frequencies at Γ are without the shift of the longitudinal modes.", "The sums over the modes are given whether or not the crystal survives to each temperature, and leave out anharmonicity and thermal expansion.", "The low modes, which move whole molecules or free atoms against one another, weren't tested against measurement.", "An instability between the calculated wavevectors could be missed, as could a weak one to a uniform strain.", "The Debye temperature is that of a Debye spectrum with the same mean frequency, and can lie far from the usual one, which rests on the sound waves.", "The dispersion's lines are in the reciprocal axes of the conventional cell, and run from Γ up to the wave that doubles the primitive cell. A point with * is interpolated, which is least sure for the lowest branches, and can make a real mode imaginary. At ζ = 0 the longitudinal modes have their shift for that direction. On a superlattice under 10 Å across, a low mode with * can be off by half or more, as one was in our test of HfVGe. Only the lowest and the highest modes are listed, and … stands for the rest.", "Wavevectors q are in the reciprocal axes of the conventional cell.", "The remaining notes are on the crystal's structure and ground state.", "In a crystal of molecules, the gap in r²SCAN+rVV10 was typically 35 to 45% narrower than by G₀W₀ in our tests."], "caution": "Some of these results are doubtful; see the notes after them.", "values": {"has_imaginary_modes": false, "highest_frequency_cm-1": 3416, "optical_frequencies_at_gamma_cm-1": [55, 67, 69, 76, 90, 101, 101, 113, 123, 129, 137, 144, 155, 169, 175, 252, 255, 272, 281, 313, 315, 322, 328, 397, 398, 477, 497, 528, 561, 685, 687, 693, 694, 726, 727, 740, 741, 741, 746, 759, 767, 770, 774, 822, 824, 937, 938, 939, 943, 1035, 1038, 1044, 1046, 1089, 1093, 1106, 1112, 1120, 1124, 1142, 1148, 1151, 1155, 1171, 1183, 1275, 1277, 1294, 1297, 1317, 1318, 1331, 1333, 1370, 1370, 1410, 1410, 1432, 1433, 1453, 1457, 1496, 1501, 1584, 1585, 1621, 1627, 1679, 1691, 2987, 2988, 3047, 3047, 3113, 3113, 3222, 3245, 3365, 3380], "highest_longitudinal_frequency_at_gamma_cm-1": 3416, "frequencies_at_zone_boundary_cm-1": {"q = (0, 0, 1/2)": [31, 32, 36, 39, 49, 62, 79, 96, 97, 101, 113, 127, 127, 142, 148, 155, 170, 178, 252, 256, 272, 279, 314, 314, 324, 330, 397, 398, 477, 497, 528, 579, 685, 688, 691, 695, 726, 730, 740, 740, 742, 746, 759, 767, 770, 774, 822, 825, 938, 939, 940, 944, 1035, 1038, 1044, 1046, 1089, 1093, 1106, 1114, 1121, 1126, 1143, 1148, 1151, 1155, 1171, 1183, 1276, 1277, 1294, 1297, 1316, 1318, 1332, 1333, 1370, 1370, 1410, 1410, 1433, 1433, 1453, 1457, 1496, 1502, 1585, 1585, 1621, 1628, 1682, 1691, 2988, 2988, 3047, 3047, 3113, 3113, 3222, 3252, 3365, 3388], "q = (1/2, 0, 1/2)": [39, 61, 64, 69, 70, 81, 84, 103, 108, 114, 127, 131, 136, 142, 148, 151, 176, 217, 236, 247, 268, 274, 299, 308, 321, 325, 396, 396, 476, 498, 528, 579, 686, 686, 691, 692, 726, 730, 735, 737, 739, 742, 753, 758, 774, 781, 821, 824, 927, 935, 938, 938, 1035, 1038, 1040, 1045, 1076, 1077, 1122, 1123, 1126, 1128, 1141, 1145, 1153, 1157, 1170, 1182, 1285, 1286, 1296, 1297, 1317, 1318, 1325, 1327, 1370, 1370, 1410, 1410, 1427, 1433, 1457, 1460, 1498, 1500, 1576, 1582, 1620, 1627, 1671, 1700, 3047, 3047, 3063, 3065, 3113, 3113, 3223, 3248, 3366, 3379], "q = (0, 1/2, 1/2)": [40, 46, 48, 69, 76, 83, 86, 87, 94, 100, 110, 120, 124, 149, 153, 164, 170, 181, 249, 256, 264, 270, 310, 313, 318, 323, 396, 402, 487, 502, 537, 559, 682, 688, 690, 694, 729, 732, 739, 740, 741, 741, 763, 768, 772, 779, 817, 818, 937, 940, 942, 951, 1033, 1036, 1044, 1045, 1088, 1094, 1109, 1109, 1112, 1118, 1142, 1144, 1146, 1147, 1170, 1185, 1274, 1278, 1297, 1299, 1316, 1320, 1333, 1334, 1371, 1374, 1412, 1412, 1434, 1435, 1454, 1457, 1496, 1500, 1584, 1584, 1621, 1641, 1676, 1715, 2987, 2989, 3047, 3047, 3113, 3113, 3225, 3259, 3367, 3396], "q = (1/2, 0, 0)": [43, 58, 61, 68, 74, 86, 92, 94, 104, 116, 125, 135, 137, 139, 145, 152, 179, 216, 237, 245, 266, 275, 304, 306, 321, 324, 395, 397, 476, 499, 528, 579, 685, 687, 690, 693, 726, 729, 734, 738, 738, 742, 753, 759, 774, 781, 821, 824, 928, 935, 938, 938, 1036, 1036, 1040, 1045, 1076, 1077, 1121, 1125, 1126, 1127, 1141, 1145, 1153, 1157, 1170, 1182, 1285, 1286, 1297, 1297, 1316, 1319, 1326, 1326, 1370, 1370, 1410, 1410, 1427, 1433, 1458, 1460, 1498, 1500, 1576, 1582, 1620, 1627, 1671, 1700, 3046, 3047, 3063, 3065, 3113, 3113, 3223, 3249, 3366, 3380], "q = (0, 1/2, 0)": [44, 50, 59, 61, 65, 71, 87, 89, 102, 108, 110, 118, 123, 150, 152, 162, 174, 180, 252, 255, 265, 266, 311, 312, 318, 322, 398, 400, 487, 502, 536, 558, 682, 687, 691, 693, 729, 731, 739, 740, 741, 741, 763, 768, 773, 779, 817, 818, 936, 940, 941, 952, 1034, 1036, 1044, 1045, 1088, 1094, 1109, 1109, 1113, 1118, 1141, 1145, 1146, 1148, 1170, 1185, 1274, 1279, 1297, 1299, 1317, 1320, 1333, 1335, 1371, 1374, 1411, 1412, 1434, 1435, 1454, 1456, 1497, 1500, 1584, 1584, 1621, 1641, 1676, 1715, 2987, 2989, 3047, 3047, 3113, 3113, 3225, 3258, 3367, 3396], "q = (1/2, 1/2, 1/2)": [50, 56, 76, 77, 80, 83, 94, 96, 109, 112, 119, 135, 139, 145, 154, 168, 190, 203, 236, 243, 260, 263, 300, 310, 314, 319, 393, 398, 485, 501, 544, 573, 685, 686, 689, 692, 727, 729, 732, 737, 739, 742, 761, 763, 773, 781, 814, 818, 925, 936, 941, 941, 1033, 1035, 1040, 1043, 1073, 1080, 1114, 1118, 1126, 1127, 1140, 1143, 1146, 1151, 1171, 1183, 1283, 1288, 1299, 1300, 1316, 1320, 1326, 1330, 1371, 1372, 1409, 1412, 1430, 1430, 1455, 1457, 1498, 1499, 1578, 1579, 1624, 1630, 1683, 1699, 3046, 3047, 3050, 3076, 3113, 3113, 3223, 3263, 3368, 3388], "q = (1/2, 1/2, 0)": [54, 56, 69, 70, 85, 92, 94, 94, 108, 108, 122, 133, 142, 144, 148, 174, 188, 203, 234, 248, 255, 268, 295, 311, 313, 322, 396, 396, 485, 501, 544, 573, 685, 686, 689, 692, 727, 729, 732, 738, 738, 742, 761, 763, 772, 782, 815, 818, 925, 936, 941, 941, 1033, 1035, 1040, 1043, 1073, 1080, 1113, 1118, 1126, 1126, 1140, 1142, 1148, 1150, 1171, 1183, 1283, 1288, 1299, 1300, 1316, 1319, 1327, 1330, 1371, 1372, 1409, 1412, 1430, 1430, 1455, 1457, 1498, 1499, 1578, 1579, 1624, 1630, 1683, 1699, 3046, 3047, 3050, 3076, 3113, 3113, 3223, 3264, 3368, 3388]}, "dispersion_cm-1": {"(ζ, 0, 0)": {"ζ = 0": [0, 0, 0, 55, 67, 69, 76, 91, 101, 101, 113, 123, 129, 137, 148, 155, 171, "…", 3113, 3222, 3253, 3365, 3388], "ζ = 1/4*": [28, 39, 54, 62, 70, 81, 89, 101, 109, 112, 124, 128, 133, 143, 148, "…", 3113, 3223, 3251, 3365, 3384], "ζ = 1/2": [43, 58, 61, 68, 74, 86, 93, 94, 104, 116, 125, 135, 137, 139, 145, "…", 3113, 3223, 3249, 3366, 3380]}, "(0, ζ, 0)": {"ζ = 0": [0, 0, 0, 55, 67, 70, 76, 91, 101, 101, 113, 124, 129, 137, 144, 155, 171, "…", 3113, 3222, 3257, 3365, 3393], "ζ = 1/4*": [25, 33, 49, 65, 71, 80, 84, 90, 99, 102, 114, 118, 126, 138, 148, "…", 3113, 3223, 3257, 3366, 3396], "ζ = 1/2": [44, 50, 59, 61, 65, 71, 87, 89, 102, 108, 110, 118, 123, 150, 152, "…", 3113, 3225, 3258, 3367, 3396]}, "(0, 0, ζ)": {"ζ = 0": [0, 0, 0, 55, 67, 70, 77, 91, 101, 101, 113, 123, 129, 137, 148, 155, 175, "…", 3113, 3222, 3252, 3365, 3388], "ζ = 1/4*": [17, 19, 26, 48, 57, 71, 78, 94, 97, 100, 113, 125, 128, 140, 148, "…", 3113, 3222, 3252, 3365, 3388], "ζ = 1/2": [31, 33, 36, 39, 49, 62, 79, 96, 97, 101, 113, 127, 127, 142, 148, "…", 3113, 3222, 3252, 3365, 3388]}}, "density_of_states": {"bin_width_cm-1": 200, "percent_of_modes": [17, 10, 4, 14, 6, 16, 10, 10, 4, 0, 0, 0, 0, 0, 0, 5, 4, 0]}, "mean_frequency_cm-1": 1046, "mean_frequency_by_element_cm-1": {"C": 932, "H": 1695, "N": 724}, "debye_temperature_of_the_mean_frequency_K": 2007, "widest_gap_cm-1": 1272, "branch_groups": [{"branches": 18, "range_cm-1": [0, 217], "kinetic_energy_percent": {"N": 82, "C": 14}}, {"branches": 4, "range_cm-1": [234, 284], "kinetic_energy_percent": {"N": 76, "C": 18}}, {"branches": 4, "range_cm-1": [295, 333], "kinetic_energy_percent": {"N": 56, "C": 22, "H": 22}}, {"branches": 2, "range_cm-1": [393, 402], "kinetic_energy_percent": {"N": 79, "C": 17}}, {"branches": 1, "range_cm-1": [476, 487], "kinetic_energy_percent": {"N": 60, "H": 23, "C": 17}}, {"branches": 1, "range_cm-1": [497, 502], "kinetic_energy_percent": {"N": 59, "H": 24, "C": 17}}, {"branches": 1, "range_cm-1": [526, 544], "kinetic_energy_percent": {"H": 87, "N": 11}}, {"branches": 1, "range_cm-1": [558, 595], "kinetic_energy_percent": {"H": 88, "N": 11}}, {"branches": 4, "range_cm-1": [682, 695], "kinetic_energy_percent": {"N": 66, "C": 22, "H": 12}}, {"branches": 6, "range_cm-1": [724, 746], "kinetic_energy_percent": {"N": 56, "C": 34}}, {"branches": 4, "range_cm-1": [753, 782], "kinetic_energy_percent": {"H": 43, "N": 30, "C": 27}}, {"branches": 2, "range_cm-1": [814, 827], "kinetic_energy_percent": {"N": 52, "C": 35, "H": 13}}, {"branches": 4, "range_cm-1": [925, 952], "kinetic_energy_percent": {"H": 62, "N": 19, "C": 19}}, {"branches": 4, "range_cm-1": [1033, 1046], "kinetic_energy_percent": {"N": 86}}, {"branches": 2, "range_cm-1": [1073, 1097], "kinetic_energy_percent": {"N": 83}}, {"branches": 4, "range_cm-1": [1106, 1128], "kinetic_energy_percent": {"N": 79, "H": 17}}, {"branches": 4, "range_cm-1": [1140, 1157], "kinetic_energy_percent": {"N": 72, "H": 22}}, {"branches": 1, "range_cm-1": [1170, 1173], "kinetic_energy_percent": {"N": 81, "H": 16}}, {"branches": 1, "range_cm-1": [1182, 1185], "kinetic_energy_percent": {"N": 72, "H": 23}}, {"branches": 4, "range_cm-1": [1274, 1300], "kinetic_energy_percent": {"N": 67, "H": 28}}, {"branches": 4, "range_cm-1": [1316, 1335], "kinetic_energy_percent": {"H": 43, "N": 38, "C": 19}}, {"branches": 2, "range_cm-1": [1369, 1374], "kinetic_energy_percent": {"N": 87, "H": 11}}, {"branches": 2, "range_cm-1": [1409, 1412], "kinetic_energy_percent": {"H": 54, "C": 30, "N": 16}}, {"branches": 2, "range_cm-1": [1427, 1436], "kinetic_energy_percent": {"H": 67, "C": 23}}, {"branches": 2, "range_cm-1": [1453, 1460], "kinetic_energy_percent": {"C": 48, "H": 31, "N": 22}}, {"branches": 2, "range_cm-1": [1496, 1504], "kinetic_energy_percent": {"C": 44, "N": 40, "H": 16}}, {"branches": 2, "range_cm-1": [1576, 1590], "kinetic_energy_percent": {"C": 46, "H": 28, "N": 26}}, {"branches": 2, "range_cm-1": [1619, 1641], "kinetic_energy_percent": {"H": 56, "C": 36}}, {"branches": 2, "range_cm-1": [1671, 1715], "kinetic_energy_percent": {"H": 38, "C": 37, "N": 25}}, {"branches": 4, "range_cm-1": [2987, 3078], "kinetic_energy_percent": {"H": 92}}, {"branches": 2, "range_cm-1": [3113, 3113], "kinetic_energy_percent": {"H": 91}}, {"branches": 1, "range_cm-1": [3222, 3225], "kinetic_energy_percent": {"H": 95}}, {"branches": 1, "range_cm-1": [3245, 3267], "kinetic_energy_percent": {"H": 95}}, {"branches": 1, "range_cm-1": [3364, 3368], "kinetic_energy_percent": {"H": 90}}, {"branches": 1, "range_cm-1": [3379, 3416], "kinetic_energy_percent": {"H": 90, "N": 10}}], "zero_point_energy_meV_per_atom": 194.6, "vibrational_free_energy_meV_per_atom": {"50 K": 194, "100 K": 193, "200 K": 187, "298 K": 178, "600 K": 132, "1000 K": 32}, "vibrational_entropy_J_per_K_mol_atoms": {"50 K": 1.3, "100 K": 3.5, "200 K": 7.2, "298 K": 10.5, "600 K": 19.3, "1000 K": 28.5}, "isochoric_heat_capacity_J_per_K_mol_atoms": {"50 K": 2.2, "100 K": 4.2, "200 K": 6.9, "298 K": 9.5, "600 K": 15.9, "1000 K": 20.0}, "isochoric_specific_heat_at_298_K_J_per_g_K": 0.961, "mean_on_site_force_constant_N_per_m": {"C": 862, "H": 235, "N": 675}, "rms_displacement_along_one_axis_at_298_K_Å": {"C": 0.142, "H": 0.203, "N": 0.166}, "rms_displacement_along_one_axis_at_0_K_Å": {"C": 0.062, "H": 0.135, "N": 0.071}, "rms_displacement_by_axis_at_298_K_Å": {"C": {"a": 0.128, "b": 0.142, "c": 0.142}, "H": {"a": 0.191, "b": 0.196, "c": 0.206}, "N": {"a": 0.154, "b": 0.152, "c": 0.176}}}, "structure": {"cell": {"a": 4.883, "b": 5.846, "c": 11.755, "alpha": 99.2, "beta": 88.46, "gamma": 104.51}, "sites": [["C", "2i", 0.0083, 0.1161, 0.1599], ["C", "2i", 0.176, 0.9598, 0.3848], ["C", "2i", 0.1888, 0.0065, 0.7568], ["H", "2i", 0.2431, 0.7107, 0.9298], ["H", "2i", 0.2112, 0.3185, 0.3966], ["H", "2i", 0.2751, 0.8757, 0.6996], ["H", "2i", 0.3666, 0.1393, 0.8015], ["H", "2i", 0.4503, 0.2292, 0.483], ["N", "2i", 0.0437, 0.1293, 0.6908], ["N", "2i", 0.0525, 0.75, 0.9135], ["N", "2i", 0.0807, 0.5767, 0.3547], ["N", "2i", 0.0979, 0.3723, 0.7084], ["N", "2i", 0.1823, 0.3377, 0.0305], ["N", "2i", 0.2559, 0.7737, 0.4136], ["N", "2i", 0.2786, 0.1177, 0.1497], ["N", "2i", 0.2894, 0.1895, 0.4233], ["N", "2i", 0.3783, 0.2565, 0.0694]], "relaxed_in": "r²SCAN+rVV10", "starting_structure": "a measured one from the Crystallography Open Database"}, "ground_state": {"method": "r²SCAN+rVV10", "program": "dft", "energy_above_hull_meV_per_atom": 284, "magnetic_order": "none"}, "notes_on_the_results": {"notes": ["The zone's boundary is listed only where a wave doubles the cell. The softest mode there has 78% of its kinetic energy on N and 20% on C, and moves the atoms mostly along b.", "The displacements are rough, since they rest on long waves that slide layers, chains or molecules past one another."]}, "run_times": {"this_property": ["r²SCAN+rVV10 single point, 460 runs: from 4 s (34 atoms, 48 k-points) to 1.9 min (68 atoms, 24 k-points) on 16 vCPUs, summing to 2.8 h.", "r²SCAN DFPT permittivity and Born charges with their ground state (34 atoms, 32 k-points, further k-points of its own for the field's response): 29 s on 16 vCPUs (Intel Xeon).", "phonopy, phonon spectrum and thermal properties from given force constants (34 atoms): 22 s on 4 vCPUs (AMD EPYC).", "phonopy, phonon density of states from given force constants (34 atoms): 8 s on 4 vCPUs (AMD EPYC).", "phonopy, phonon dispersion from given force constants (34 atoms): 2 s on 4 vCPUs (AMD EPYC).", "Together these used 45 vCPU-hours."]}}